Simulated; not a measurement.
{"formula": "C12H11NO3", "space_group": "P-1", "property": "Bader charges", "method": {"name": "r²SCAN+rVV10, with Bader's analysis of the density", "program": "our DFT code", "known_error": "In our tests on over 100 crystals, our DFT code's and VASP's mean charges of an element differed by 0.01 e in the median, and by about 0.3 e at most, in perchlorates, where our DFT code's match a calculation with all the electrons."}, "notes": ["Sites are numbered by element in the order of the structure's list, and are given only where an element's atoms differ by 0.05 e or more.", "A Bader charge is not an oxidation state: in a salt it's usually smaller, and in an alloy it also counts how the atoms share the space.", "Our own script averages the atoms' charges, and gives any maximum of the density on a bond between two like atoms of a non-metal or metalloid to those atoms.", "The remaining notes are on the crystal's structure and ground state.", "In a crystal of molecules, the gap in r²SCAN+rVV10 was typically 35 to 45% narrower than by G₀W₀ in our tests."], "structure": {"cell": {"a": 6.503, "b": 6.978, "c": 11.154, "alpha": 102.86, "beta": 98.59, "gamma": 101.73}, "sites": [["C", "2i", 0.0312, 0.0602, 0.3624], ["C", "2i", 0.0524, 0.4887, 0.2869], ["C", "2i", 0.0588, 0.0606, 0.7581], ["C", "2i", 0.071, 0.7136, 0.9351], ["C", "2i", 0.0725, 0.8959, 0.1555], ["C", "2i", 0.0951, 0.4124, 0.1709], ["C", "2i", 0.2199, 0.6058, 0.3982], ["C", "2i", 0.2518, 0.1383, 0.4007], ["C", "2i", 0.2586, 0.3029, 0.001], ["C", "2i", 0.2955, 0.9744, 0.1937], ["C", "2i", 0.2999, 0.4303, 0.1352], ["C", "2i", 0.3821, 0.0941, 0.3153], ["H", "2i", 0.0732, 0.9079, 0.5726], ["H", "2i", 0.1709, 0.5786, 0.4834], ["H", "2i", 0.2306, 0.1225, 0.784], ["H", "2i", 0.2425, 0.7676, 0.4033], ["H", "2i", 0.2464, 0.6095, 0.7766], ["H", "2i", 0.32, 0.3946, 0.9402], ["H", "2i", 0.3195, 0.2312, 0.4957], ["H", "2i", 0.3399, 0.1796, 0.9968], ["H", "2i", 0.3717, 0.5675, 0.389], ["H", "2i", 0.3986, 0.9416, 0.1285], ["H", "2i", 0.4453, 0.8462, 0.6571], ["O", "2i", 0.1454, 0.5395, 0.695], ["O", "2i", 0.2656, 0.7579, 0.9349], ["O", "2i", 0.4782, 0.5278, 0.1956], ["N", "2i", 0.0252, 0.2253, 0.9656]], "relaxed_in": "r²SCAN+rVV10", "starting_structure": "a measured one from the Crystallography Open Database"}, "values": {"mean_charges_e": {"C": 0.29, "H": 0.13, "O": -1.22, "N": -1.3}, "charges_of_unlike_sites_e": {"C1": -0.04, "C2": 0.65, "C3": -0.03, "C4": 1.42, "C5": 0.37, "C6": -0.01, "C7": -0.03, "C8": -0.05, "C9": 0.27, "C10": -0.02, "C11": 1.04, "C12": -0.04, "H1": 0.05, "H2": 0.06, "H3": 0.08, "H4": 0.08, "H5": 0.65, "H6": 0.12, "H7": 0.06, "H8": 0.1, "H9": 0.08, "H10": 0.11, "H11": 0.05}, "mean_basin_volumes_Å3": {"C": 9.2, "H": 5.7, "O": 16.9, "N": 10.9}}, "ground_state": {"method": "r²SCAN+rVV10", "program": "our DFT code", "energy_above_hull_meV_per_atom": 188, "magnetic_order": "none"}, "run_times": {"this_property": ["Our DFT code, r²SCAN+rVV10 single point with Bader charges (54 atoms, 90 k-points): 36 s on 16 vCPUs (Intel Xeon)."]}}